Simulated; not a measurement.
{"film": "NiSi", "face": "NiSi(010)", "precursor": "Ni(dmap)2", "co_reactants": ["SiH2I2"], "abbreviations": {"Hdmap": "1-dimethylamino-2-propanol, C5H13NO", "dmap": "1-dimethylamino-2-propoxide, C5H12NO"}, "about": "A calculated cycle of thermal atomic layer deposition (ALD), in growth on one face of the film itself, so it says nothing of nucleation on another material. Its values are calculated, and use a measurement only where they say so. The precursor and the process may never have been tried, and volatility wasn't calculated. * marks an adsorbed species, (g) a gas and (s) a solid. Formulas show which atoms are joined, and no multiple bonds.", "caveat": "In rev-vdW-DF2's tests of this slab with Cl, CO and an adatom, a finer k-mesh than the energies' moved an energy of adsorption by up to 0.01 eV (0.9%), a wider cell (where the site was the same) by 0.05 eV (3.9%), and more held layers by 0.03 eV (2.3%), where the percentages are of those energies' mean size. Large adsorbates in the wide cell also shift the top atoms sideways, by up to 0.5 Å, which those tests don't cover. ", "series": ["Thermal ALD on NiSi(010) with SiH2I2, in which the metal's precursor changes", "Thermal ALD on NiSi(010) from Ni(dmap)2, in which the co-reactant changes", "Thermal ALD from Ni(dmap)2 and SiH2I2, in which the film or its face changes"], "conditions": "Ni(dmap)2 at 10 Pa for 2 s, then SiH2I2 at 100 Pa for 10 s, each followed by 5 s in vacuum.", "method": {"slab": "The slab was cut from the crystal at rev-vdW-DF2's lattice (a = 5.156, b = 3.364, c = 5.600 Å), and is 6.7 Å thick, with its lowest 40% of atoms held and Ni and Si outermost. In rev-vdW-DF2 its surface energy is 16% above that of the lowest face that was tried, (111), at chemical potentials midway between those of the film's equilibria with its two neighbouring solids.", "dft": "Plane-wave PAW DFT in our DFT code. Each adsorbed fragment and each step was calculated alone on a slab about 11 to 14 Å wide. Learned potentials proposed poses and paths, and rev-vdW-DF2 gave the structures and the adsorbates' harmonic vibrations. r²SCAN+rVV10, optB88-vdW and RPBE are single points on those. optB88-vdW is close kin to rev-vdW-DF2, so their agreement shows little. RPBE has no dispersion, and can leave a molecule unbound on those structures, which acts as a false barrier to its landing, so its kinetics means little for bulky precursors.", "network": "The steps were listed by rule: the loss of each ligand, the scissions of small fragments, chosen transfers of H and of ligands, and the ways to volatile products. A step outside that list may be faster. A metal complex or silane that any of our cycles doses is taken only in the pose in which it lands, even where a step makes it on the face. Some have a form that is lower by 0.2 to about 2 eV, so such a step can be far too slow. A larger ligand breaks down only by the one or two routes that a rough search with the learned potential PET-MAD found easiest, and takes H in one order. That choice matters: for one Ru precursor, adding other cycles' carbon fragments cut the growth 7 to 600 times, and the precursor's own deposition thousands of times.", "rates": "Harmonic transition-state theory, on the adsorbates' own modes less a saddle's lowest, with those under 50 cm⁻¹ raised to that, and ideal gases with their full entropy. There's no tunnelling, and equivalent paths count once. Diffusion and a molecule's landing in its adsorbed state are assumed to have no barrier. An atom joins or leaves a solid, with no barrier, as a bare adatom. On a flat face a lone one usually lies well above the solid, so the last ligand may leave more easily at a real step or island. A metal atom can also do so with one of the face's O, as at a kink, and in a further run with one halogen. Either can give etching, which may or may not be real. Where DFT's layers of a compound film's own elements, or of Al or Zn, gather into islands, atoms also pass straight between those and the solids, which can speed etching as well as growth, though a step's values are a lone adatom's. Other atoms first have to leave theirs.", "simulation": "Our own mean-field rate equations, with 15 sites a nm² and nothing fitted to measurements, ran from the clean face for up to 100 cycles. Residues can go on building up for thousands, so even a growth that isn't marked as still changing may later fall, or stop. By-products never return, one with a metal, Si or B but no C or H leaves no faster than its vapour pressure in that functional allows (where it isn't also a reactant, and the calculated solids and 100 Pa of O2 can make it up; RPBE's is often many powers of ten above the others', and can give false etching), and the face keeps its structure. In a cycle, residues stay on top and block the face, and a solid that their chemical potentials favour is only noted. The precursor was also run by itself, on the steps that all its cycles on this face share, and once more with its metal's carbides, nitrides, oxides and phosphides free to grow and one atomic layer of the film within reach. Any carbon of its own can also become graphite, with no barrier, in a third such run, and in no other. In those three its own O, and its N except on a nitride, are crowded as its other fragments are. No other solid has a surface of its own, so the model can miss the growth of an oxide that ends a real window. The cycles ended sooner only where they repeated exactly, or were very slow to integrate. Any others are marked as still changing if their deposit varied by over 5% plus 0.005 atoms a nm² in the last 30, unless they swing. A swing's mean can depend on the time steps. The metal and each calculated compound of the film's two elements can grow, with no barrier to nucleation or to mixing, though a bare metal atom reaches a compound only through its pure solid, and one atomic layer of the earlier film can react in each cycle, or in the whole of a reactant's run by itself. Many windows rest on that depth. Si or B that nothing takes up stays adsorbed, so its dose limits itself by assumption. Bare foreign adatoms that are under 1e-20 a site name no solid, unless the face also holds islands of them, or bare carbon chains.", "crowding": "A fragment's binding weakens as in DFT's layers of it, or of one with the same two or more atoms other than H, and steeply beyond the densest, which a small cell can make too sharp for a large ligand. Any other, and NH3, is raised by the layer's spreading pressure times its van der Waals footprint, and if it's volatile by at most its binding. Any attraction in DFT's layers is left out, unless single atoms gather into islands. A gas with a calculated vapour pressure counts as volatile above 1e-4 Pa, a sharp switch that can itself start or stop the growth. Only this cycle's own layers lend their curves, so another cycle on this face may crowd the same fragment differently. A molecule that may lie on top of the layer takes almost no room, so one that evaporates slowly can pile up past a layer. A metal complex's saddle is raised as its reactants are, and any other by the mean of its two sides. There are no hydrogen bonds between unlike species, so NH3 and H2O are hindered too much. In 5678 of our rev-vdW-DF2 calculations of a fragment or a saddle in a layer of another, made after this rule was chosen, the mean rise was 0.52 eV, and 0.80 eV by this rule, whose mean error was 0.50 eV (77% of the rises' mean size). 40% of those layers were of O, CO, Cl or F, and 75% on pure metals. A full layer can jam, since a step's products need their whole size in it, which can give a false lack of growth. Growth can be very sensitive to those sizes: making one residue 7% smaller cut one cycle's a hundredfold, and giving fragments that differ only in H their own sizes, in place of one, moved some onsets by over 200 K, in several functionals alike. The model also assumes that H crowds only H, that bare metal atoms crowd only each other, that a co-reactant's own O, N, halogen, Si, B, Al or Zn species crowd only each other (but for O beside a halide or oxide precursor), and that all the rest crowd each other. In DFT's layers those groups do crowd each other. The assumption stands in for a real layer's defects and for reactions on top of it, so the groups' amounts can add up to more than a real face holds. One further run has a single group. Where a layer was calculated in two cells, and its lone fragment binds more strongly in the wider one than in the narrower, that gain is left out, as is any smaller repulsion."}, "checks_against_measurements": ["This model missed our pass mark against published processes (70% of each outcome right, and temperatures within 50 K, better than guessing their median and 75% in order). So did an earlier version, whose cases guided its changes. It ran at its own doses, on flat faces, and is fitted to no case, but wasn't built blind to any. Growth counted, self-limited or not, at any temperature that the paper tried, unless one foreign solid stayed favoured. The figures are rev-vdW-DF2's. Its new cases are too few for a pass. Of 6 processes that grew the metal, it grew it in 3, but all of those are just old cases with one more dose. In 6 that grew an oxide or a nitride, it grew no metal, but nothing else either. For 7 precursors, its temperatures of decomposition were a mean 219 K from the published ones (42% of the absolute temperature; +162 K with its sign), or 120 K (23%; +40 K) if their carbon can become graphite, against 85 K for guessing their median. Many of the published ones are only upper bounds, and one is disputed. On the old cases, which are no test of the changes, it grew the metal in 19 of the 24 that did (RPBE in 4, and rev-vdW-DF2 in 2 if every adsorbate crowds every other), and wrongly in 3 of the 11 that didn't. It was off by 78 K (16%; +58 K) in 18 lowest reported temperatures of growth, against 47 K for guessing, and by 267 K (50%; +255 K) in 8 of decomposition, or 126 K (24%; +37 K) with graphite, against 86 K. Temperatures outside 50 to 650 °C count as those ends, and without graphite 9 of the 15 precursors didn't decompose below 650 °C. Most of the processes that grew the metal burn the ligands of Ru, Rh or Ir, and none confirms the model's growth from a chloride, or of a silicide or an aluminide.", "The model also missed our pass mark on published processes for Co, Cu, Ni, Pt, W and four nitrides, with no silicide or aluminide among them. They were listed beforehand, but the model was then changed after runs on closely related cycles, and a few weren't calculated. In rev-vdW-DF2 it grew the metal in 13 of 15 that did (7 if every adsorbate crowds every other, and 4 in RPBE), though two of those were only a Cu precursor's own decomposition. The count stayed at 13 until more of nitrogen's steps were added, which made it 14, but that came after these results had been seen, so the gain is no test. It grew the metal in just 2 of 12 more that had been set aside as poorer tests. It grew a conducting nitride in 2 of 10 that did, and only from 450 °C. Of 28 that gave an oxide, another nitride or nothing, it wrongly grew the conductor in 11 (4 with that crowding), and nothing in 14. With O₂ or O₃ as the only co-reactant, all 12 processes of Co, Cu, Ni and W really gave oxides, but it gave the metal in 7. It was off by a mean 122 K (23% of the absolute temperature; +89 K with its sign) in 11 lowest reported temperatures of growth, most of all on the nitrides, against 79 K for guessing their median. In 11 temperatures of decomposition, many only bounds and none on Cu or Ni, it was off by 264 K (51%; +264 K), or 135 K (26%; +84 K) with graphite, against 66 K. Those figures count as 650 °C the 2 that didn't grow below that, and the 7 that didn't decompose (1 with graphite).", "Against the tabulated enthalpies of 26 whole reactions of 12 precursors (halides, carbonyls and RuO₄), for each molecule of precursor, the mean absolute error was 1.57 eV (47% of the mean size) in rev-vdW-DF2, 1.59 (47%) in r²SCAN+rVV10, 1.94 (57%) in optB88-vdW and 1.76 (52%) in RPBE. Every one was too far uphill in every method, so the methods' spread doesn't show this error. VASP repeated three of them in all but RPBE, and was a further 0.05 to 0.36 eV uphill (2% to 13% of the error). In rev-vdW-DF2, 93 differences between them of over 0.3 eV (5.1 on average) were 15% off, and 95% had the right sign. So rev-vdW-DF2 missed our pass mark (0.5 eV and 15%). For 3 that burn two precursors' ligands, the mean absolute error was 5.53 eV (8.9% of the mean size) in rev-vdW-DF2, 4.46 (7.1%) in r²SCAN+rVV10, 5.67 (9.1%) in optB88-vdW and 4.88 (7.8%) in RPBE. So rev-vdW-DF2 missed our pass mark (the same).", "Against 15 barriers of small molecules on Ru, Rh, Ir and NiAl, derived from measurements (three are those of functionals that match molecular beams, one of them RPBE), the mean absolute error was 0.41 eV (46% of the mean size) in rev-vdW-DF2, 0.50 (55%) in r²SCAN+rVV10, 0.35 (39%) in optB88-vdW and 0.16 (18%) in RPBE. On average rev-vdW-DF2 put the 7 from the gas 0.56 eV (77%) too low, the 5 splittings on the surface 0.29 eV (31%) too low and the 3 recombinations 0.28 eV (22%) too high. In rev-vdW-DF2, 29 differences between them of over 0.2 eV (0.87 on average) were 58% off, and 86% had the right sign. So rev-vdW-DF2 missed our pass mark (0.2 eV and 25%, with differences under 50% off and 85% right in sign). RPBE met it. Trends between faces are barely tested. No measured case had a halogen, a precursor or a large ligand, or was on Mo or a silicide.", "Against 9 binding energies of H, O and small molecules on Ru, Rh and Ir, derived from measurements, the mean absolute error was 0.33 eV (29% of the mean size) in rev-vdW-DF2, 0.49 (43%) in r²SCAN+rVV10, 0.33 (29%) in optB88-vdW and 0.29 (25%) in RPBE. In rev-vdW-DF2, all of them were too strong. RPBE's error is mostly that of NH₃ and two alkanes, which it binds too weakly or not at all. In rev-vdW-DF2, 7 differences between them of over 0.2 eV (0.61 on average) were 25% off, and 100% had the right sign. So rev-vdW-DF2 missed our pass mark (0.2 eV and 25%, with differences under 50% off and 85% right in sign). Trends between faces are barely tested. No measured case had a halogen, a precursor or a large ligand, or was on Mo or a compound."], "this_network": {"fragments": 110, "steps": {"with a saddle": 158, "with no saddle on their lowest proposed path": 4, "with an estimated top": 3, "dropped, since a fragment of theirs falls apart by itself": 3, "left out for want of a value": 1}, "layers": 22, "left_out": ["SiI* + H* → HI* + Si*"]}, "how_steps_are_given": "Each functional's list is the reaction energy and the barrier (electronic, in eV), and log10 of the rate constant per second at 200, 300 and 400 °C. All are for the bare face, and count from reactants that lie apart, so crowding changes them. A rate is the constant times each reactant's coverage, and a landing's is for one site at its dose's pressure. The bonds and the prefactor are rev-vdW-DF2's, and the prefactor goes with the electronic barrier at 300 °C. The lists of fastest steps rank only scissions, chosen transfers and desorption, and not additions or most other reverse steps, which may be faster.", "cycle": {"simulation": "rev-vdW-DF2's at 175 °C", "outcome": "self-limited growth, off the film's composition, with solid C favoured", "its last cycle's balance for each Ni atom, to two figures, without traces but with side reactions, which an endless supply of gas can make huge": "Ni(dmap)2(g) + 0.49 SiH2I2(g) → 0.46 Ni2Si(s) + 0.45 Hdmap(g) + 1.5 CH3N(CH3)CH2C(CH3)O(g) + 1.1 H2(g) + 0.49 I2(g)", "doubt": "For its gases to leave at 175 °C, the model's crowding has to weaken their binding: I2's by at least 1.7 eV. On a real face they may stay, or react in another way.", "route": "One closed route along that cycle's net flows, for one unit of Ni2Si. Others run beside it, so its net reaction needn't be the balance.", "net": {"reaction": "2 Ni(dmap)2(g) + SiH2I2(g) → Ni2Si(s) + 2 Hdmap(g) + 2 CH3N(CH3)CH2C(CH3)O(g) + H2(g) + I2(g)", "electronic energy, and free energy at 200, 300 and 400 °C with each gas at 1 bar, in eV": {"rev-vdW-DF2": [-0.24, -3.28, -3.87, -4.45], "r²SCAN+rVV10": [0.45, -2.59, -3.18, -3.76], "optB88-vdW": [0.27, -2.77, -3.35, -3.94], "RPBE": [-1.4, -4.43, -5.02, -5.6]}, "agreement": "The functionals agree on the sign at 300 °C, where they differ by up to 1.84 eV, or 48% of its mean size.", "by_other_methods": {"about": "Enthalpy at 298 K, partly from measurement. The gases and the solid's free atoms are in each method, in Gaussians, with rev-vdW-DF2's vibrations. The atoms condense by their elements' measured enthalpies of sublimation (CRC Handbook, 2000), and a compound forms from its elements in rev-vdW-DF2. It has no spin–orbit coupling, whose lowering of a heavy atom would put deposition further downhill. No rate or simulation uses it. Against the tabulated enthalpies of 12 reductions of gaseous halides and oxides by H₂, the mean absolute error was 0.46 eV (20% of the mean size) in ωB97M-V, 0.55 (23%) in ωB97M(2) and 0.35 (15%) in CCSD(T). So ωB97M-V missed our pass mark (0.5 eV and 15%). On the 26 reactions by which the slabs' methods were checked, the mean absolute error was 0.72 eV (21% of the mean size) in ωB97M-V, 0.85 (25%) in ωB97M(2) and 0.32 (9.4%) in CCSD(T). On the 3 that burn ligands, the mean absolute error was 1.68 eV (2.7% of the mean size) in ωB97M-V, 1.68 (2.7%) in ωB97M(2) and 0.32 (2.1%) in CCSD(T) (on the 1 that gave a value). No scored case had Rh or Ir. The double hybrid ωB97M(2) can break down on Ni and Co complexes: it gives 4.0 eV for Ni(CO)4 → Ni + 4 CO, over twice CCSD(T)'s 1.9. No scored case had Co.", "enthalpy_at_25_°C_eV": {"CCSD(T)": 0.95, "ωB97M-V": -0.53, "ωB97M(2)": 1.44}}}, "doses": [{"dose": "Ni(dmap)2", "sum": "2 Ni(dmap)2(g) → 2 Ni* + 2 Hdmap(g) + 2 CH3N(CH3)CH2C(CH3)O(g)", "steps": [{"step": "Ni(dmap)2(g) → Ni(dmap)2*", "times": "2", "rev-vdW-DF2": [-3.67, 0.0, 3.7, 3.7, 3.6], "r²SCAN+rVV10": [-4.0, 0.0, 3.7, 3.7, 3.6], "optB88-vdW": [-3.82, 0.0, 3.7, 3.7, 3.6], "RPBE": [-1.58, 0.0, 3.7, 3.7, 3.6]}, {"step": "Ni(dmap)2* → Ni(dmap)* + dmap*", "times": "2", "rev-vdW-DF2": [-2.15, 0.04, 12.2, 12.2, 12.3], "r²SCAN+rVV10": [-2.44, 0.0, 13.0, 13.1, 13.1], "optB88-vdW": [-2.0, 0.05, 12.0, 12.1, 12.1], "RPBE": [-1.91, 0.0, 13.0, 13.1, 13.1], "bonds_at_the_saddle": "Ni–O 2.22 Å", "log10_prefactor": 12.6}, {"step": "Ni(dmap)* → Ni* + dmap*", "times": "2", "rev-vdW-DF2": [0.24, 0.7, 5.6, 6.8, 7.7], "r²SCAN+rVV10": [0.21, 0.8, 4.6, 6.0, 7.0], "optB88-vdW": [0.26, 0.67, 6.0, 7.2, 8.0], "RPBE": [0.47, 0.67, 6.0, 7.2, 8.0], "bonds_at_the_saddle": "Ni–N 2.92 Å", "log10_prefactor": 13.0}, {"step": "dmap* → CH3N(CH3)CH2C(CH3)O* + H*", "times": "2", "rev-vdW-DF2": [-0.28, 1.04, 3.2, 4.9, 6.1], "r²SCAN+rVV10": [-0.41, 1.08, 2.7, 4.5, 5.7], "optB88-vdW": [-0.26, 1.14, 2.1, 4.0, 5.3], "RPBE": [-0.15, 1.28, 0.6, 2.7, 4.2], "bonds_at_the_saddle": "C–H 1.68 Å", "log10_prefactor": 14.0}, {"step": "dmap* + H* → Hdmap*", "times": "2", "rev-vdW-DF2": [1.28, 1.35, -0.9, 1.6, 3.5], "r²SCAN+rVV10": [1.5, 1.52, -3.3, -0.3, 1.8], "optB88-vdW": [1.33, 1.42, -1.5, 1.2, 3.1], "RPBE": [1.05, 1.33, -0.3, 2.0, 3.7], "bonds_at_the_saddle": "O–H 1.20 Å", "log10_prefactor": 13.5}, {"step": "Hdmap* → Hdmap(g)", "times": "2", "rev-vdW-DF2": [1.35, 1.35, 4.8, 7.2, 8.9], "r²SCAN+rVV10": [1.66, 1.66, 1.6, 4.5, 6.6], "optB88-vdW": [1.41, 1.41, 4.2, 6.7, 8.4], "RPBE": [-0.1, 0.0, 13.0, 13.1, 13.1], "log10_prefactor": 19.1}, {"step": "CH3N(CH3)CH2C(CH3)O* → CH3N(CH3)CH2C(CH3)O(g)", "times": "2", "rev-vdW-DF2": [2.92, 2.92, -9.4, -4.1, -0.5], "r²SCAN+rVV10": [3.4, 3.4, -14.5, -8.3, -4.0], "optB88-vdW": [2.97, 2.97, -9.9, -4.6, -0.8], "RPBE": [1.17, 1.17, 9.2, 11.2, 12.6], "log10_prefactor": 21.5}]}, {"dose": "SiH2I2", "sum": "2 Ni* + SiH2I2(g) → Ni2Si(s) + H2(g) + I2(g)", "steps": [{"step": "SiH2I2(g) → SiH2I2*", "rev-vdW-DF2": [-2.01, 0.0, 4.7, 4.6, 4.6], "r²SCAN+rVV10": [-2.27, 0.0, 4.7, 4.6, 4.6], "optB88-vdW": [-2.01, 0.0, 4.7, 4.6, 4.6], "RPBE": [-0.78, 0.0, 4.7, 4.6, 4.6]}, {"step": "SiH2I2* → SiH2I* + I*", "rev-vdW-DF2": [-0.07, 0.09, 11.4, 11.6, 11.7], "r²SCAN+rVV10": [-0.08, 0.09, 11.5, 11.6, 11.7], "optB88-vdW": [-0.06, 0.08, 11.6, 11.7, 11.8], "RPBE": [-0.1, 0.05, 11.9, 11.9, 12.0], "bonds_at_the_saddle": "Si–I 4.25 Å", "log10_prefactor": 12.4}, {"step": "SiH2I* → SiHI* + H*", "rev-vdW-DF2": [-0.69, 0.34, 9.8, 10.3, 10.7], "r²SCAN+rVV10": [-0.87, 0.28, 10.4, 10.8, 11.1], "optB88-vdW": [-0.63, 0.45, 8.5, 9.3, 9.8], "RPBE": [-0.63, 0.37, 9.3, 9.9, 10.4], "bonds_at_the_saddle": "Si–H 2.13 Å", "log10_prefactor": 13.2}, {"step": "SiHI* → SiI* + H*", "rev-vdW-DF2": [-0.27, 0.4, 9.4, 10.1, 10.6], "r²SCAN+rVV10": [-0.28, 0.52, 8.2, 9.1, 9.7], "optB88-vdW": [-0.24, 0.47, 8.7, 9.5, 10.1], "RPBE": [-0.45, 0.23, 11.2, 11.6, 11.9], "bonds_at_the_saddle": "Si–H 2.44 Å", "log10_prefactor": 13.6}, {"step": "SiI* → Si* + I*", "rev-vdW-DF2": [-0.17, 0.3, 9.3, 9.8, 10.2], "r²SCAN+rVV10": [-0.25, 0.36, 8.6, 9.3, 9.8], "optB88-vdW": [-0.09, 0.32, 9.1, 9.7, 10.1], "RPBE": [0.11, 0.42, 8.0, 8.8, 9.4], "bonds_at_the_saddle": "Si–I 2.59 Å", "log10_prefactor": 12.5}, {"step": "2 H* → H2*", "rev-vdW-DF2": [0.8, 1.15, 1.7, 3.8, 5.2], "r²SCAN+rVV10": [1.01, 1.35, -0.4, 2.0, 3.7], "optB88-vdW": [0.84, 1.24, 0.8, 3.0, 4.6], "RPBE": [0.77, 1.17, 1.5, 3.6, 5.1], "bonds_at_the_saddle": "H–H 1.38 Å", "log10_prefactor": 13.9}, {"step": "H2* → H2(g)", "rev-vdW-DF2": [0.1, 0.1, 13.0, 13.1, 13.1], "r²SCAN+rVV10": [0.2, 0.2, 13.0, 13.1, 13.1], "optB88-vdW": [0.05, 0.05, 13.0, 13.1, 13.1], "RPBE": [-0.11, 0.0, 13.0, 13.1, 13.1], "log10_prefactor": 13.9}, {"step": "2 I* → I2(g)", "note": "No minimum was found for I2*, whose pieces stand for it.", "rev-vdW-DF2": [3.16, 3.16, -17.7, -12.0, -8.0], "r²SCAN+rVV10": [3.54, 3.54, -21.7, -15.3, -10.8], "optB88-vdW": [3.11, 3.11, -17.2, -11.6, -7.7], "RPBE": [2.22, 2.22, -7.7, -3.7, -1.0], "log10_prefactor": 15.8}, {"step": "Ni* → Ni(s)", "times": "2", "reaction_energy_eV": {"rev-vdW-DF2": 0.43, "r²SCAN+rVV10": 0.46, "optB88-vdW": 0.39, "RPBE": 0.47}}, {"step": "1/2 Ni(s) + Si* → 1/2 NiSi2(s)", "times": "4", "reaction_energy_eV": {"RPBE": -0.21}}, {"step": "2/3 NiSi2(s) → 1/3 Ni2Si(s) + Si*", "times": "3", "reaction_energy_eV": {"rev-vdW-DF2": -0.15, "r²SCAN+rVV10": -0.14, "optB88-vdW": -0.12, "RPBE": -0.15}}]}]}, "competing_reactions": {"fastest_steps_of_each_reactant_and_ligand": {"Ni(dmap)2*": [{"step": "Ni(dmap)2* → Ni(dmap)* + dmap*", "values": "as above"}, {"step": "Ni(dmap)2* + H* → Ni(dmap)* + Hdmap*", "note": "Its top isn't a converged saddle, but is held where a learned potential's was.", "rev-vdW-DF2": [-0.87, 0.67, 4.8, 6.0, 6.9], "r²SCAN+rVV10": [-0.94, 0.81, 3.3, 4.8, 5.8], "optB88-vdW": [-0.67, 0.91, 2.3, 3.9, 5.1], "RPBE": [-0.86, 6.0, 7.0, 7.7], "log10_prefactor": 12.0}, {"step": "Ni(dmap)2* → Ni(CH3N(CH3)CH2C(CH3)O)(dmap)* + H*", "rev-vdW-DF2": [-0.24, 1.45, -0.5, 1.9, 3.7], "r²SCAN+rVV10": [-0.38, 1.49, -0.9, 1.6, 3.4], "optB88-vdW": [-0.17, 1.43, -0.3, 2.1, 3.8], "RPBE": [1.32, 0.8, 3.0, 4.6], "bonds_at_the_saddle": "C–H 1.61 Å", "log10_prefactor": 14.7}, {"step": "Ni(dmap)2* → Ni(dmap)2(g)", "rev-vdW-DF2": [3.67, 3.67, -20.9, -14.2, -9.5], "r²SCAN+rVV10": [4.0, 4.0, -24.5, -17.1, -12.0], "optB88-vdW": [3.82, 3.82, -22.5, -15.5, -10.6], "RPBE": [1.58, 1.58, 1.4, 4.2, 6.1], "log10_prefactor": 18.1}], "SiH2I2*": [{"step": "SiH2I2* → SiH2I* + I*", "values": "as above"}, {"step": "SiH2I2* → SiHI2* + H*", "rev-vdW-DF2": [0.01, 0.77, 5.3, 6.6, 7.5], "r²SCAN+rVV10": [0.06, 0.88, 4.1, 5.6, 6.7], "optB88-vdW": [0.07, 0.89, 4.1, 5.6, 6.6], "RPBE": [0.13, 0.64, 6.7, 7.7, 8.5], "bonds_at_the_saddle": "Si–H 2.09 Å", "log10_prefactor": 13.4}, {"step": "SiH2I2* → SiH2I2(g)", "rev-vdW-DF2": [2.01, 2.01, -3.9, -0.4, 2.1], "r²SCAN+rVV10": [2.27, 2.27, -6.7, -2.6, 0.2], "optB88-vdW": [2.01, 2.01, -3.9, -0.3, 2.2], "RPBE": [0.78, 0.78, 9.2, 10.5, 11.3], "log10_prefactor": 17.3}], "dmap*": [{"step": "dmap* → CH3N(CH3)CH2C(CH3)O* + H*", "values": "as above"}, {"step": "dmap* → CH3CHCH2N(CH3)CH3* + O*", "rev-vdW-DF2": [-1.19, 1.36, 0.3, 2.6, 4.3], "r²SCAN+rVV10": [-1.32, 1.46, -0.8, 1.7, 3.5], "optB88-vdW": [-1.22, 1.31, 0.7, 3.0, 4.6], "RPBE": [-1.12, 1.34, 0.4, 2.8, 4.4], "bonds_at_the_saddle": "C–O 2.14 Å", "log10_prefactor": 14.6}]}, "the_precursor_alone": {"about": "One dose and purge of the precursor on the clean face at 400 °C, in rev-vdW-DF2's simulation.", "gases_given_off_less_taken_up_per_nm2": {"CH3N(CH3)CH2C(CH3)O(g)": 7400, "H2(g)": 3700, "Ni(dmap)2(g)": -3700, "Hdmap(g)": 5.3, "HCN(g)": 1.4, "C2H4(g)": 0.83, "CH2CO(g)": 0.6}, "left_on_each_nm2": {"Ni*": 7.0, "C2*": 1.5, "O*": 1.2, "C*": 1.0, "N*": 0.18, "CH*": 0.099}, "one_of_its_routes": "Ni(dmap)2(g) → Ni(s) + 2 CH3N(CH3)CH2C(CH3)O(g) + H2(g)", "steps": [{"step": "Ni(dmap)2(g) → Ni(dmap)2*", "values": "as above"}, {"step": "Ni(dmap)2* → Ni(dmap)* + dmap*", "values": "as above"}, {"step": "Ni(dmap)* → Ni(CH3N(CH3)CH2C(CH3)O)* + H*", "times": "2", "rev-vdW-DF2": [0.17, 1.5, -1.1, 1.4, 3.2], "r²SCAN+rVV10": [0.06, 1.6, -2.2, 0.5, 2.4], "optB88-vdW": [0.18, 1.52, -1.3, 1.2, 3.0], "RPBE": [0.48, 1.59, -2.0, 0.6, 2.5], "bonds_at_the_saddle": "C–H 1.69 Å", "log10_prefactor": 14.6}, {"step": "Ni(CH3N(CH3)CH2C(CH3)O)* → Ni* + CH3N(CH3)CH2C(CH3)O*", "times": "2", "rev-vdW-DF2": [-0.21, 0.67, 5.7, 7.0, 7.8], "r²SCAN+rVV10": [-0.26, 0.73, 5.1, 6.4, 7.4], "optB88-vdW": [-0.19, 0.62, 6.2, 7.4, 8.2], "RPBE": [-0.16, 0.61, 6.3, 7.4, 8.2], "bonds_at_the_saddle": "Ni–N 2.76 Å", "log10_prefactor": 12.8}, {"step": "Ni* + dmap* → Ni(dmap)*", "rev-vdW-DF2": [-0.24, 0.46, 8.3, 9.2, 9.8], "r²SCAN+rVV10": [-0.21, 0.59, 7.0, 8.1, 8.9], "optB88-vdW": [-0.26, 0.41, 8.9, 9.7, 10.2], "RPBE": [-0.47, 0.19, 11.3, 11.6, 11.9], "bonds_at_the_saddle": "Ni–N 2.92 Å", "log10_prefactor": 13.3}, {"step": "CH3N(CH3)CH2C(CH3)O* → CH3N(CH3)CH2C(CH3)O(g)", "times": "2", "values": "as above"}, {"step": "2 H* → H2*", "values": "as above"}, {"step": "H2* → H2(g)", "values": "as above"}, {"step": "Ni* → Ni(s)", "values": "as above"}]}, "by_thermodynamics": {"about": "Each reactant's most favourable overall reaction by itself or with the film, whatever its rate, among the calculated solids and this network's gases, by rev-vdW-DF2's free energy at 300 °C.", "Ni(dmap)2": {"reaction": "26 NiSi(s) + Ni(dmap)2(g) → 27/2 Ni2Si(s) + 1/2 Si3N4(s) + SiO2(s) + 10 SiC(s) + 12 H2(g)", "electronic energy, and free energy at 200, 300 and 400 °C with each gas at 1 bar, in eV": {"rev-vdW-DF2": [-7.46, -16.0, -17.25, -18.5], "r²SCAN+rVV10": [-8.99, -17.53, -18.79, -20.03], "optB88-vdW": [-8.7, -17.24, -18.49, -19.74], "RPBE": [-4.51, -13.05, -14.31, -15.55]}, "agreement": "The functionals agree on the sign at 300 °C, where they differ by up to 4.48 eV, or 26% of its mean size."}, "SiH2I2": {"reaction": "1/2 NiSi(s) + SiH2I2(g) → 1/2 NiSi2(s) + 1/2 SiI4(g) + H2(g)", "electronic energy, and free energy at 200, 300 and 400 °C with each gas at 1 bar, in eV": {"rev-vdW-DF2": [-0.11, -0.29, -0.32, -0.36], "r²SCAN+rVV10": [-0.12, -0.3, -0.33, -0.36], "optB88-vdW": [-0.04, -0.26, -0.29], "RPBE": [0.05, -0.13, -0.16, -0.19]}}}, "decomposition_in_the_gas": {"method": "Single points in Gaussian bases in our DFT code, on PBE0-D3(BJ) structures, for the single steps that a search with the learned potential OrbMol-v2 found likeliest. Saddles have transition-state theory's rates, and bonds that break without one a ceiling, from rejoining at every collision. The rates are for 10 Pa of the vapour in 100 Pa of N2, and are forward ones alone, so less is lost where the products rejoin. Surfaces, chains and routes of several steps aren't counted, and can be far faster. Against 5 measured rates of silanes' and aluminium alkyls' eliminations at high pressure, the rates were off by a mean factor of 18.1 in ωB97M-V, 19.8 in PBE0-D3(BJ) and 86.0 in r²SCAN-D4. As free-energy barriers, in ωB97M-V, 8 differences between them of over 0.2 eV (0.68 on average) were 29% off, and 100% had the right sign. So ωB97M-V missed our pass mark (tenfold, with differences under 50% off and 85% right in sign). No transition metal's rate was checked, nor the slowing at low pressure. These rates aren't in the simulation.", "Ni(dmap)2": {"fastest_at_400_°C": "Ni(dmap)2 → NiH(dmap) + CH3N(CH3)CH2C(CH3)O", "doubts": ["Some of these results are doubtful; see the notes after them."], "log10 of the calculated channels' forward rate per second at 200, 300 and 400 °C": {"ωB97M-V": [-4.7, -1.4, 0.9], "PBE0-D3(BJ)": [-3.3, -0.3, 1.9], "r²SCAN-D4": [-3.3, 0.2, 2.5], "ωB97M(2)": [-8.7, -3.2, 0.1], "CCSD(T)": [-6.8, -1.6, 0.8]}, "notes_on_the_results": {"doubts": ["The total lacks Ni(dmap)2 → Ni(dmap)(CH3) + CH3N(CH3)CH2CHO, which has no rate but may be faster.", "The fastest channel, Ni(dmap)2 → NiH(dmap) + CH3N(CH3)CH2C(CH3)O, needs a change of spin, so its real rate may be lower by many powers of ten.", "ωB97M-V's energy of Ni(dmap)2 → NiH(dmap) + CH3N(CH3)CH2C(CH3)O is 44 kJ/mol below CCSD(T)'s 293 (both electronic), so the main value is unsure.", "The energy of Ni(dmap)2 → NiH(dmap) + CH3N(CH3)CH2C(CH3)O by ωB97M(2) lies 49 kJ/mol outside the other functionals' 243 to 262 (all electronic). Either side may be wrong."]}}, "SiH2I2": {"fastest_at_400_°C": "SiH2I2 → SiHI + HI", "log10 of the calculated channels' forward rate per second at 200, 300 and 400 °C": {"ωB97M-V": [-13.2, -8.7, -5.7], "PBE0-D3(BJ)": [-14.2, -9.5, -6.2], "r²SCAN-D4": [-14.1, -9.3, -6.1], "ωB97M(2)": [-13.8, -9.3, -6.1], "CCSD(T)": [-13.5, -9.0, -5.8]}}}}, "simulated_growth": {"about": "Simulated every 25 °C. Growth is the metal's atoms a nm² in the last cycle, and counts from 0.15. It's unlimited, as in chemical vapour deposition, if it's over 30 or if a dose of the precursor by itself still deposits over a quarter as much after 200 to 1,900 s of it, on the shared steps, which lack any traps or routes that this cycle's add. That deposit may then still be changing, by tenfold or more. What one reactant deposits otherwise is named at about that share, and etching is a net loss of the metal. Such rates assume an endless supply of gas. Self-limited growth needn't be saturated, since the cycle may clear the residues that stop a reactant by itself. A window is where growth is self-limited, the metal's share of the deposit is within 9 at.% of the film's, the precursor doesn't go on depositing with its residues, and no foreign solid is named. One is named only if it's favoured at the end of every dose (in unlimited growth, of the precursor's), among the elements and the incomplete set of compounds, nearly all binary, that were calculated. The face also has to hold over one atom a nm² of each of its foreign elements, even if only in whole ligands, so a solid may be favoured within a window too. Of several, the one that gains most for each of its atoms is named, though another may be more stable. All four functionals put every checked deposition from a halide, a carbonyl or RuO4 too far uphill, by about half of its enthalpy's mean size, so a lack of growth, or etching, may be false even where they agree.", "doubt": "Any metal from the precursor by itself grows at this compound face's rates, though it would soon cover the face, so such growth may be false. As the precursor lands, a ligand already lets go of much of its hold on the metal, so its binding includes that, and its first barriers aren't those of the whole molecule. Whether a search finds such a form is partly chance, and can make similar precursors' binding differ by over 2 eV. The precursor's carbon has no sink in the model's main runs, so any that stays shuts the face, and limits the growth by assumption. A lack of deposition by the precursor alone, or a window's upper end, is therefore no sign that it's stable. In the other limit, if its carbon can also become graphite with no barrier, which may be too easy, the precursor alone first goes on depositing at 200 °C in rev-vdW-DF2. Only bare C atoms and chains become graphite, so any other fragments can jam the face, and delay that by over 100 K. In rev-vdW-DF2 at 200 to 350 °C a dose converts or removes nearly all of the main solid in the one layer within reach, so with a deeper reach it might go on. Near or below the simulated amounts of Ni* and O*, DFT's layers rebuild the face or react, so their saturation is unsure, and a real face may go on reacting. Whether rev-vdW-DF2 has a window rests on which adsorbates are assumed to crowd each other.", "rev-vdW-DF2": {"outcomes": {"50 to 100 °C": "no growth of NiSi, with solid SiO2 favoured", "125 °C": "no growth of NiSi, with solid C favoured", "150 to 175 °C": "self-limited growth, off the film's composition, with solid C favoured", "200 °C": "self-limited growth, with solid Si3N4 favoured; a dose converts or removes nearly all of the main solid within reach, so the amounts may depend on that assumed depth", "225 to 250 °C": "unlimited growth, with solid Si3N4 favoured; a dose converts or removes nearly all of the main solid within reach, so the amounts may depend on that assumed depth", "275 to 300 °C": "unlimited growth, with solid SiO2 favoured; a dose converts or removes nearly all of the main solid within reach, so the amounts may depend on that assumed depth", "325 to 350 °C": "unlimited growth, off the film's composition, with solid C favoured; a dose converts or removes nearly all of the main solid within reach, so the amounts may depend on that assumed depth", "375 to 625 °C": "unlimited growth, off the film's composition, with solid C favoured", "650 °C": "unlimited growth, off the film's composition"}, "°C": [100, 150, 200, 250, 300, 350, 400], "Ni in a cycle": [0.013, 0.35, 13, 34, 48, 110, 920], "Si in a cycle": [0.0063, 0.17, 9.6, 35, 64, 170, 130], "Ni from the precursor alone, with no sink for its carbon": [0.009, 0.017, 0.62, 6.2, 8.1, 54, 850], "Ni from the precursor alone, if its residues can form solids, and its carbon graphite, with no barrier": [0.009, 0.017, 0.62, 5.8, 5.6, 56, 710], "still_changing_in_the_last_cycle": "200 and 350 to 375 °C", "C left in broken ligands by its first dose": [12, 12, 6.5, 9.4, 9.5, 4.6, 4.2], "at_125_°C_where_the_cycles_give_no_growth": {"left_on_each_nm2": {"Ni*": 4.8, "Ni(dmap)*": 2.5, "NiI2*": 2.4, "NiI*": 0.69}, "most_limiting_step": "2 I* → I2(g), in the dose and purge of SiH2I2. Its barrier on the bare face is 3.16 eV. Made ten times faster both ways, it raises the growth a few cycles later from 0.079 to 0.39, the most of 12 tried that pile up no residue. Over the last 20 of 200 more cycles the mean growth is 0.43 with that haste, and 0.079 without."}}, "r²SCAN+rVV10": {"outcomes": {"50 to 125 °C": "no growth of NiSi, with solid SiO2 favoured", "150 °C": "no growth of NiSi, with solid C favoured", "175 to 200 °C": "self-limited growth, off the film's composition, with solid C favoured", "225 °C": "self-limited growth, off the film's composition, with solid C favoured; a dose converts or removes nearly all of the main solid within reach, so the amounts may depend on that assumed depth", "250 °C": "self-limited growth, with solid Si3N4 favoured; a dose converts or removes nearly all of the main solid within reach, so the amounts may depend on that assumed depth", "275 °C": "unlimited growth, with solid Si3N4 favoured; a dose converts or removes nearly all of the main solid within reach, so the amounts may depend on that assumed depth", "300 to 325 °C": "unlimited growth, off the film's composition, with solid Si3N4 favoured; a dose converts or removes nearly all of the main solid within reach, so the amounts may depend on that assumed depth", "350 to 375 °C": "unlimited growth, off the film's composition, with solid SiO2 favoured; a dose converts or removes nearly all of the main solid within reach, so the amounts may depend on that assumed depth", "400 to 450 °C": "unlimited growth, off the film's composition, with solid C favoured; a dose converts or removes nearly all of the main solid within reach, so the amounts may depend on that assumed depth", "475 to 650 °C": "unlimited growth, off the film's composition, with solid C favoured"}, "°C": [100, 150, 200, 250, 300, 350, 400], "Ni in a cycle": [0.0054, 0.14, 2.8, 23, 39, 51, 66], "Si in a cycle": [0, 0.072, 1.4, 23, 77, 100, 130], "Ni from the precursor alone, with no sink for its carbon": [0, 0.023, 0.067, 1.4, 11, 4.3, 7.3], "the same if its residues can form solids": [0, 0.023, 0.067, 1.4, 3.6, 1.9, 9.3], "Ni from the precursor alone, if its residues can form solids, and its carbon graphite, with no barrier": [0, 0.023, 0.067, 1.4, 3.6, 1.9, 9.3], "still_changing_in_the_last_cycle": "450 °C", "earlier_cycles_that_did_grow_where_the_last_doesn't,_if_ten_or_more": {"50 °C": 20, "150 °C": 17}, "C left in broken ligands by its first dose": [12, 12, 11, 2.6, 12, 9.4, 5.9], "at_150_°C_where_the_cycles_give_no_growth": {"left_on_each_nm2": {"Ni*": 4.4, "H*": 3.3, "Ni(dmap)*": 2.5, "NiI2*": 2.0}, "most_limiting_step": "2 I* → I2(g), in the dose and purge of SiH2I2. Its barrier on the bare face is 3.54 eV. Made ten times faster both ways, it raises the growth a few cycles later from 0.14 to 0.74, the most of 13 tried that pile up no residue. Over the last 20 of 200 more cycles the mean growth is 0.75 with that haste, and 0.14 without."}}, "optB88-vdW": {"outcomes": {"50 to 100 °C": "no growth of NiSi, with solid SiO2 favoured", "125 to 150 °C": "no growth of NiSi, with solid C favoured", "175 to 200 °C": "self-limited growth, off the film's composition, with solid C favoured", "225 °C": "self-limited growth, with solid Si3N4 favoured; a dose converts or removes nearly all of the main solid within reach, so the amounts may depend on that assumed depth", "250 °C": "self-limited growth, with solid SiO2 favoured; a dose converts or removes nearly all of the main solid within reach, so the amounts may depend on that assumed depth", "275 to 325 °C": "unlimited growth, with solid C favoured; a dose converts or removes nearly all of the main solid within reach, so the amounts may depend on that assumed depth", "350 °C": "unlimited growth, off the film's composition, with solid C favoured; a dose converts or removes nearly all of the main solid within reach, so the amounts may depend on that assumed depth", "375 to 450 °C": "unlimited growth, off the film's composition, with solid C favoured", "475 to 650 °C": "unlimited growth, off the film's composition, with solid SiO2 favoured; a dose converts or removes nearly all of the main solid within reach, so the amounts may depend on that assumed depth"}, "°C": [100, 150, 200, 250, 300, 350, 400], "Ni in a cycle": [0, 0.096, 1.6, 29, 40, 75, 480], "Si in a cycle": [0, 0.044, 0.76, 30, 45, 110, 160], "Ni from the precursor alone, with no sink for its carbon": [0.0081, 0.011, 0.37, 4.1, 6.0, 36, 310], "Ni from the precursor alone, if its residues can form solids, and its carbon graphite, with no barrier": [0.0081, 0.011, 0.37, 4.2, 5.0, 34, 270], "still_changing_in_the_last_cycle": "350 to 450 °C", "earlier_cycles_that_did_grow_where_the_last_doesn't,_if_ten_or_more": {"50 °C": 24}, "C left in broken ligands by its first dose": [12, 12, 8.7, 7.7, 9.8, 3.1, 3.0], "at_150_°C_where_the_cycles_give_no_growth": {"left_on_each_nm2": {"Ni*": 5.7, "NiI2*": 2.6, "Ni(dmap)*": 2.5, "NiI*": 0.55}, "most_limiting_step": "2 I* → I2(g), in the dose and purge of SiH2I2. Its barrier on the bare face is 3.11 eV. Made ten times faster both ways, it raises the growth a few cycles later from 0.096 to 0.38, the most of 13 tried that pile up no residue. Over the last 20 of 200 more cycles the mean growth is 0.52 with that haste, and 0.095 without."}}, "RPBE": {"outcomes": {"50 to 175 °C": "no growth of NiSi, with solid SiO2 favoured", "200 to 300 °C": "unlimited growth, with solid SiO2 favoured", "325 to 650 °C": "unlimited growth, off the film's composition"}, "°C": [100, 150, 200, 250, 300, 350, 400], "Ni in a cycle": [0, 0.0069, 0.24, 1.5, 8.5, 110, 780], "Si in a cycle": [0, 0.014, 0.21, 1.4, 8.3, 0.24, 1.4], "Ni from the precursor alone, with no sink for its carbon": [0, 0, 0.078, 1.5, 11, 110, 780], "Ni from the precursor alone, if its residues can form solids, and its carbon graphite, with no barrier": [0, 0, 0.078, 1.5, 11, 110, 780], "C left in broken ligands by its first dose": [10, 12, 11, 0, 0, 0, 0], "at_175_°C_where_the_cycles_give_no_growth": {"left_on_each_nm2": {"SiI*": 6.6, "Ni(dmap)*": 2.4, "H*": 0.1, "Ni*": 0.072}, "most_limiting_step": "Ni(dmap)* → Ni(CH3N(CH3)CH2C(CH3)O)* + H*, in the dose and purge of SiH2I2. Its barrier on the bare face is 1.59 eV. Made ten times faster both ways, it raises the growth a few cycles later from 0.043 to 0.33, the most of 14 tried that pile up no residue. Over the last 20 of 200 more cycles the mean growth is 0.32 with that haste, and 0.043 without."}}, "rev-vdW-DF2, if every adsorbate crowds every other": {"50 °C": "no growth of NiSi, with solid SiO2 favoured", "75 to 100 °C": "no growth of NiSi", "125 to 150 °C": "self-limited growth", "175 °C": "self-limited growth, with solid C favoured", "200 °C": "self-limited growth, with solid C favoured; a dose converts or removes nearly all of the main solid within reach, so the amounts may depend on that assumed depth", "225 to 250 °C": "self-limited growth; a dose converts or removes nearly all of the main solid within reach, so the amounts may depend on that assumed depth", "275 °C": "unlimited growth, off the film's composition, with solid SiO2 favoured", "300 to 650 °C": "unlimited growth, off the film's composition"}, "rev-vdW-DF2, if a metal atom can join or leave the film with one halogen, as at a kink": {"50 to 100 °C": "no growth of NiSi, with solid SiO2 favoured", "125 °C": "no growth of NiSi, with solid C favoured", "150 to 175 °C": "self-limited growth, off the film's composition, with solid C favoured", "200 °C": "self-limited growth, with solid Si3N4 favoured; a dose converts or removes nearly all of the main solid within reach, so the amounts may depend on that assumed depth", "225 to 250 °C": "unlimited growth, with solid Si3N4 favoured; a dose converts or removes nearly all of the main solid within reach, so the amounts may depend on that assumed depth", "275 to 300 °C": "unlimited growth, with solid SiO2 favoured; a dose converts or removes nearly all of the main solid within reach, so the amounts may depend on that assumed depth", "325 to 350 °C": "unlimited growth, off the film's composition, with solid C favoured; a dose converts or removes nearly all of the main solid within reach, so the amounts may depend on that assumed depth", "375 to 625 °C": "unlimited growth, off the film's composition, with solid C favoured", "650 °C": "unlimited growth, off the film's composition"}}, "one_simulated_cycle": {"about": "Cycle 100 of rev-vdW-DF2's simulation at 175 °C, on each nm². Only the largest amounts are given.", "doses": [{"dose": "Ni(dmap)2", "gases_given_off_less_taken_up": {"CH3N(CH3)CH2C(CH3)O(g)": 2.2, "Ni(dmap)2(g)": -1.4, "Hdmap(g)": 0.65, "H2(g)": 0.6, "I2(g)": 0.11, "CH2CO(g)": 0.01, "C2H4(g)": 0.0058}, "left_after_its_purge": {"Ni*": 5.2, "Ni(dmap)*": 2.2, "NiI2*": 1.7, "NiI*": 1.7, "CH2*": 0.63, "I*": 0.38}, "change_in_solids": {"Ni2Si(s)": -0.27, "Ni31Si12(s)": 0.022}}, {"dose": "SiH2I2", "gases_given_off_less_taken_up": {"H2(g)": 0.92, "SiH2I2(g)": -0.7, "I2(g)": 0.6, "CH3N(CH3)CH2C(CH3)O(g)": 0.017, "HCN(g)": 0.0066}, "left_after_its_purge": {"Ni*": 4.4, "NiI2*": 1.9, "Ni(dmap)*": 1.8, "NiI*": 1.1, "I*": 0.89, "CH2*": 0.62}, "change_in_solids": {"Ni2Si(s)": 0.93}}]}, "simulated_window_up_to_400_°C": {"rev-vdW-DF2": "none", "r²SCAN+rVV10": "none", "optB88-vdW": "none", "RPBE": "none", "agreement": "No functional has one.", "rev-vdW-DF2, if every adsorbate crowds every other": "125 to 150 and 225 to 250 °C", "rev-vdW-DF2, if a metal atom can join or leave the film with one halogen, as at a kink": "none", "self-limited growth, without the window's other conditions": {"rev-vdW-DF2": "150 to 200 °C", "r²SCAN+rVV10": "175 to 250 °C", "optB88-vdW": "175 to 250 °C", "RPBE": "none"}}}